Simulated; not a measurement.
{"property": "binding of a point defect to a dislocation", "host": "Ge", "host_structure": "diamond-cubic", "dislocation": "90° Shockley partial", "burgers_vector": "1/6⟨112⟩, 2.32 Å long", "line": "⟨110⟩", "glide_plane": "{111}", "form": "glide set, with the double-period reconstruction", "defect": "interstitial Co", "series": ["Interstitials at the 90° Shockley partial (double period) in Ge, by defect", "Interstitial Co at the dislocations of Ge, by dislocation", "Interstitial Co at the 90° Shockley partial (double period) in diamond-cubic elements, by host"], "definition": "The defect's energy in the perfect crystal less that at its best place found at the core, each over the same cell without it, so that a positive value means attraction. The defect is defined by the atoms added and removed, and may take any shape. The main value has the Fermi level at the middle of each method's own gap, and on each side the charge that HSE06 makes stable there, among those found. The cores' own bands keep their filling.", "cell": "A periodic cell of 576 atoms, 16.1 Å long along the line, has two straight dislocations of opposite sign, joined by a ribbon of intrinsic stacking fault. Each lies 20 Å from the nearest other, and the cell was strained to cancel its mean stress, except along the line. One dislocation takes the defect.", "method": "Plane-wave PAW DFT in our DFT code, at 0 K, with no vibrations or spin–orbit coupling. Every run has a cutoff of 330 eV (the middle of its fade, and below the program's default for many elements), with our DFT code's larger frozen core for Ge, and Gaussian smearing of 0.01 eV. r²SCAN relaxed the structures, at its own lattice. The values in HSE06 and a dielectric-dependent r²SCAN hybrid (5.6% exact exchange, which is 1/ε∞ in r²SCAN) are single points on those. Each supercell's energy follows our DFT code's search for lower electronic states, magnetic ones included. The reference is a perfect supercell of 576 atoms with the same length along the line. Forces are under 0.02 eV/Å, at the k-point (¼, ¼, ¼). Charged cells have Kumagai and Oba's correction, with r²SCAN's static permittivity (a mean of 17.7), and the two cells are aligned by the potential at the atoms farthest from the cores. A charge counts only where our own test finds its carriers bound to the defect, and not spread through the cell or along a core. A carrier that only a hybrid's own relaxation would trap is missed.", "search": "At the core the learned potential PET-OMat made 96 relaxations, from unlike hollows and other places and from random leaps. At each charge of the main search another learned potential relaxed 76 starts. In 184 more in all, the interstitial had changed places with a near atom. DFT relaxed 25 structures: the lowest of those, and at other charges its own lowest, and some for their likeness to the crystal's best. The perfect crystal was searched likewise, with 12 in DFT.", "known_errors": "This kind of calculation missed its small check against measurements. In Si, r²SCAN binds neutral O 44% and neutral B 90% more strongly than measured, and neutral Au 53% more weakly, though measurements average over sites. A weaker check of sites, mostly against images of nitride alloys, passed with 9 of 10: in eight cases in GaN, AlN and diamond (four from one experiment) r²SCAN puts the solute on the observed side of the core, as its size alone would, and in GaN it picks the dislocation that gathers more Al, but not the one that gathers more Mg. Binding energies in other hosts, and the charge levels, are unchecked. In 15 repeats, a cell with 1.8 times the atoms changed r²SCAN's binding by 0.025 eV (3%) on average, and by up to 0.08 eV (20%) for a charged dopant in GaAs. In 5, a longer line changed it by 0.016 eV (1%) on average. In 29 random cases, two searches from different seeds, one twice as wide and neither with exchanges of atoms, gave main values within 0.05 eV in 25. For a vacancy and an interstitial in SiC they differed by 0.6 and 0.7 eV (19 and 66%). In 6 cases the energy at some charge differed by over 0.1 eV, so the other charges and the levels are less sure. On 67 bindings in 14 semiconductors, r²SCAN in VASP differed by 0.024 eV (2%) on average, and at most by 0.18 eV (43%), for Cu in InP. That leaves out five in which VASP ended in another spin state, and those in which it gave no value. In 58 tests of r²SCAN, PBEsol and RPBE on small cells, these settings gave forces within 0.5% of those at 600 eV with the default cores.", "doubts": ["Some of these results are doubtful; see the notes after them."], "charge": {"at_the_core": -1, "in_the_perfect_crystal": 1}, "binding_energy_eV": {"r²SCAN": 0.43, "HSE06": 0.29, "dielectric-dependent r²SCAN hybrid": 0.36}, "agreement": "All find attraction. They span 0.14 eV, or 39% of their mean size.", "by_charge": {"+3": {"r²SCAN at the core": "leaves holes in a band", "r²SCAN in the perfect crystal": "leaves holes in a band"}, "+1": {"r²SCAN at the core": "6 Ge at 2.34–2.61 Å, 2.0 μB", "r²SCAN in the perfect crystal": "10 Ge at 2.52–2.86 Å, 2.0 μB", "binding_eV": {"r²SCAN": 0.38, "HSE06": 0.14}}, "0": {"r²SCAN at the core": "5 Ge at 2.27–2.43 Å, 1.0 μB", "r²SCAN in the perfect crystal": "6 Ge at 2.42–2.43 Å, 1.0 μB", "binding_eV": {"r²SCAN": 0.81, "HSE06": 0.74}}, "−1": {"r²SCAN at the core": "5 Ge at 2.25–2.53 Å, 2.0 μB", "r²SCAN in the perfect crystal": "6 Ge at 2.37–2.42 Å, 0.0 μB, and metastable, as freeing carriers to a band gains 0.47 eV"}, "−3": {"r²SCAN at the core": "leaves electrons in a band", "r²SCAN in the perfect crystal": "not calculated"}}, "charge_levels": {"about": "Transitions between the charges that count, in eV above the perfect crystal's valence edge, so with no shallow, hydrogen-like ones. HSE06 has only the charges that r²SCAN makes stable in or near its gap, at the core or in the crystal. The core's are given only within the window in which the clean core stays neutral, as judged by the clean array's bands and by opening a bond to trap two carriers.", "r²SCAN": {"crystal's_gap": 0.34, "in_the_perfect_crystal": "none found", "window": [0.02, 0.24], "at_the_core": "none found", "binding_eV_with_the_Fermi_level_at_the_window's_ends": [0.44, 0.66]}, "HSE06": {"crystal's_gap": 0.77, "in_the_perfect_crystal": "none found", "window": [0.04, 0.61], "at_the_core": {"+1/−1": 0.31}, "binding_eV_with_the_Fermi_level_at_the_window's_ends": [0.14, 0.73]}}, "by_place": {"about": "r²SCAN's binding at each unlike place that it relaxed, with the charge +1 there and in the perfect crystal. It leaves out 2 where the defect didn't hold that charge or the other dislocation changed, which may be lower.", "columns": ["x from the core's middle (Å)", "y", "the clean site's volume (% over the crystal's)", "nearest atoms", "binding (eV)"], "rows": [[3.4, 1.5, 3.5, "6 Ge at 2.34–2.61 Å", 0.38], [3.4, 1.6, 1.7, "7 Ge at 2.30–2.70 Å", 0.36], [5.3, -0.1, 0.9, "6 Ge at 2.34–2.53 Å", 0.34], [-1.1, -0.7, 2.0, "5 Ge at 2.36–2.86 Å", 0.25], [1.3, -1.6, -0.9, "6 Ge at 2.33–2.62 Å", 0.23], [0.1, -5.5, -3.6, "10 Ge at 2.49–2.89 Å", 0.1], [-1.1, -4.7, -3.7, "10 Ge at 2.46–3.05 Å", 0.1], [-6.0, 2.0, 2.5, "10 Ge at 2.48–2.98 Å", 0.01]]}, "structures_in_r²SCAN": {"about": "Of the main states. Atoms are given in Å from the guest, with z along the line, and at the core y normal to {111}. The crystal's nearest neighbours are 2.46 Å apart. An interstitial's clean site is the six nearest atoms of the clean cell. A Löwdin charge depends on its basis, and suits only a comparison of the two places.", "clean_core": {"period_ang": 8.03, "in_8.03_ang_of_line": {"rings_of_3_4_5_or_7_atoms": {"5": 4, "7": 8}, "atoms_without_their_four_usual_neighbours": {}}, "shortest_and_longest_bonds_ang": {"Ge–Ge": [2.4, 2.58]}, "least_and_greatest_bond_angle_deg": [94, 134]}, "at_the_core": {"ang_from_the_core's_middle": 4.2, "side": "level with its middle", "clean_site's_Voronoi_volume_percent_over_the_crystal's": 2.2, "electron's_potential_energy_at_the_clean_site_over_the_far_atoms'_eV": -0.0, "nearest_atoms": "5 Ge at 2.25–2.53 Å", "host_atoms_that_moved_over_0.3_bonds": 1, "Lowdin_charge_e": 0.71, "moment_added_to_the_cell_muB": 2.0, "guest's_Hirshfeld_moment_muB": 1.7, "charge_correction_eV": 0.04, "atoms": ["Co 0.00 0.00 0.00", "Ge -2.18 0.53 0.03", "Ge 2.23 -0.81 0.21", "Ge -0.94 -0.75 2.07", "Ge -1.15 -0.90 -2.02", "Ge -0.48 2.47 0.19", "Ge -0.73 -3.30 -1.74", "Ge 1.87 3.31 0.21", "Ge 3.44 0.05 -1.74", "Ge 0.08 0.07 -3.88", "Ge -0.76 -3.23 2.24", "Ge 3.46 0.04 2.16", "Ge 0.43 -4.08 0.27", "Ge 0.09 0.06 4.12", "Ge -1.76 3.28 -1.78", "Ge 2.69 -3.23 0.24", "Ge -3.30 0.04 2.67", "Ge -1.63 3.37 2.22", "Ge 3.11 2.51 -1.78"]}, "in_the_perfect_crystal": {"nearest_atoms": "10 Ge at 2.52–2.86 Å", "host_atoms_that_moved_over_0.3_bonds": 0, "Lowdin_charge_e": 0.8, "moment_added_to_the_cell_muB": 2.0, "guest's_Hirshfeld_moment_muB": 1.75, "charge_correction_eV": 0.04, "atoms": ["Co 0.00 0.00 0.00", "Ge 1.19 -0.84 -2.06", "Ge 0.00 2.52 0.00", "Ge 1.19 -0.84 2.06", "Ge -2.38 -0.84 0.00", "Ge 1.17 1.65 -2.02", "Ge 2.33 -1.65 0.00", "Ge -1.17 -1.65 -2.02", "Ge 1.17 1.65 2.03", "Ge -2.34 1.65 0.00", "Ge -1.17 -1.65 2.02"]}}, "notes_on_the_results": {"doubts": ["Our DFT code warned of gap_may_close in HSE06 and the dielectric-dependent r²SCAN hybrid."]}, "run_times": ["r²SCAN relaxation of the host alone in the dipole's cell, with a search for lower electronic states, in our DFT code (576 atoms): 376 s on 32 vCPUs (AMD EPYC).", "a search of a defect's sites and shapes, with the learned potential PET-OMat, 2 runs (576 atoms): 202 to 285 s each on 16 vCPUs (AMD EPYC, Intel Xeon).", "r²SCAN relaxation of the defect in the dipole's cell, with a search for lower electronic states, in our DFT code, 25 runs (577 atoms): 59 to 268 s each on one H100.", "relaxations with a learned potential, and not DFT, 14 runs (577 atoms): 5 to 21 s each on one shared H100.", "r²SCAN relaxation of the host after the guest has left, in the dipole's cell, with a search for lower electronic states, in our DFT code (576 atoms): 33 s on one H100.", "HSE06 single point of the defect in the dipole's cell, with a search for lower electronic states, in our DFT code, 4 runs (577 atoms): 97 to 172 s each on one H100.", "HSE06 single point of the host alone in the dipole's cell, with a search for lower electronic states, in our DFT code (576 atoms): 48 s on one H200.", "r²SCAN relaxation of carriers that the clean core traps, in the dipole's cell, with a search for lower electronic states, in our DFT code, 2 runs (576 atoms): 417 to 443 s each on 32 vCPUs (AMD EPYC).", "dielectric-dependent r²SCAN hybrid single point of the defect in the dipole's cell, with a search for lower electronic states, in our DFT code (577 atoms): 129 s on one H100.", "dielectric-dependent r²SCAN hybrid single point of the host alone in the dipole's cell, with a search for lower electronic states, in our DFT code (576 atoms): 61 s on one H200.", "r²SCAN relaxation of the host alone in the perfect supercell, with a search for lower electronic states, in our DFT code (576 atoms): 359 s on 32 vCPUs (AMD EPYC).", "r²SCAN relaxation of the defect in the perfect supercell, with a search for lower electronic states, in our DFT code, 12 runs (577 atoms): 857 to 2,758 s each on 32 vCPUs (AMD EPYC).", "HSE06 single point of the defect in the perfect supercell, with a search for lower electronic states, in our DFT code, 2 runs (577 atoms): 77 to 142 s each on one H200.", "HSE06 single point of the host alone in the perfect supercell, with a search for lower electronic states, in our DFT code (576 atoms): 46 s on one H200.", "dielectric-dependent r²SCAN hybrid single point of the defect in the perfect supercell, with a search for lower electronic states, in our DFT code (577 atoms): 93 s on one H200.", "dielectric-dependent r²SCAN hybrid single point of the host alone in the perfect supercell, with a search for lower electronic states, in our DFT code (576 atoms): 62 s on one H200."]}